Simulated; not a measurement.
{"formula": "BiSc8S4", "space_group": "I4/m", "property": "relaxed structure and formation energy", "method": {"name": "r²SCAN", "program": "dft", "known_error": "On compounds other than oxides and halides in our tests, it missed measured formation enthalpies by 0.06 eV per atom and volumes by 1.6% on average. Its competing phases and elements may have used any of our builds. Put on one zero, their energies agreed within 0.13 meV per atom in nine of ten, but about one magnetic run in fifty ended in another state."}, "notes": ["A learned potential took the relaxation's first steps, and DFT finished it. No distortion of lower symmetry was looked for, except any that an order of spins or orbitals brings, so the crystal may be unstable against one.", "The values with spin–orbit coupling rest on a further run, with no atom moved. All the others leave it out.", "The hull is built from a list of measured and predicted phases of these elements, in the same method. Most of those were relaxed by a learned potential and then loosely by DFT, which in a few left the potential's cell as it was.", "In our tests the cohesive energies of 22 transition metals missed by 0.4 eV per atom on average, and a compound carries its elements' errors in proportion.", "Without spin–orbit coupling, which lowers free atoms of Tl, Pb, Bi and Po, the cohesive energy is too high.", "The states at the Fermi level are averaged over about 0.1 eV.", "A label such as Sc1 counts that element's sites, in the structure's order.", "Our list of phases has no other structure of this formula, so none was compared."], "structure": {"cell": {"a": 12.081, "c": 3.717}, "sites": [["Bi", "2a", 0, 0, 0], ["Sc", "8h", 0.0493, 0.3497, 0], ["Sc", "8h", 0.3337, 0.3694, 0], ["S", "8h", 0.1535, 0.6907, 0]], "relaxed_in": "r²SCAN", "before_relaxation": {"source": "a calculated one from the Alexandria database", "space_group": "C2/m", "cell": {"a": 17.108, "b": 3.666, "c": 12.028, "beta": 133.42}, "sites": [["Bi", "2a", 0, 0, 0], ["Sc", "4i", 0.0466, 0, 0.7094], ["Sc", "4i", 0.3257, 0, 0.9556], ["Sc", "4i", 0.3581, 0, 0.4045], ["Sc", "4i", 0.3605, 0, 0.6953], ["S", "4i", 0.1529, 0, 0.4633], ["S", "4i", 0.3146, 0, 0.1592]]}}, "values": {"formation_energy_eV_per_atom": -1.342, "energy_above_hull_meV_per_atom": 117, "cohesive_energy_eV_per_atom": 4.9, "band_gap_eV": 0.0, "states_at_fermi_level_per_eV_per_atom": 0.49, "unenhanced_sommerfeld_coefficient_mJ_per_K2_per_mol_of_atoms": 1.15, "density_g_per_cm3": 4.27, "volume_Å3_per_atom": 20.86, "magnetic_order": "none", "formation_energy_with_spin_orbit_eV_per_atom": -1.336, "band_gap_with_spin_orbit_eV": 0.0, "states_at_fermi_level_with_spin_orbit_per_eV_per_atom": 0.5, "dimensions_of_bonding": 3, "is_polar": false, "nearest_neighbours_Å": {"Sc–S": 2.5, "Bi–Sc": 3.16}, "neighbours": {"Bi": "8 Sc at 3.16 Å [cube]", "Sc1": "3 S (1 at 2.50 and 2 at 2.52 Å) and 12 Sc at 3.28 to 3.82 Å", "Sc2": "3 S (2 at 2.55 and 1 at 2.63 Å), 2 Bi at 3.16 Å and 9 Sc at 3.44 to 3.72 Å", "S": "6 Sc at 2.50 to 2.63 Å [SSc₆ octahedron, angles 82 to 101°]"}, "shortest_distances_of_other_pairs_Å": {"Bi–Bi": 3.72}, "lowest_mixture_of_other_formulas": [{"formula": "ScS", "space_group": "P6_3/mmc", "share_of_atoms": 0.615, "formation_energy_eV_per_atom": -2.123, "structure_is_by_analogy": true}, {"formula": "Sc2Bi", "space_group": "P4/nmm", "share_of_atoms": 0.231, "formation_energy_eV_per_atom": -0.66, "structure_is_by_analogy": true}, {"formula": "Sc", "share_of_atoms": 0.154}], "energy_above_that_mixture_meV_per_atom": 117}, "notes_on_the_results": {"notes": ["The crystal's relaxation began in space group C2/m with 13 atoms in the primitive cell, and ended within 0.03 Å of the higher symmetry of space group I4/m.", "Through its 3 S, Sc1 shares an edge with 1 Sc, and corners with 13 Sc (Sc–S–Sc 82 to 173°). Through its 3 S, Sc2 shares edges with 3 Sc, and corners with 9 Sc (Sc–S–Sc 86 to 173°). That count leaves out Bi.", "The formation energy is relative to rhombohedral Bi, hcp Sc (ferromagnetic in r²SCAN, unlike the real metal; the moments lower that metal by about 40 meV per Sc atom) and orthorhombic S₈.", "No lower state came from starting with parallel spins."]}, "run_times": {"relaxation_and_ground_state": ["The learned potential PET-MAD, first guess at the structure, which DFT may not use (13 atoms): 13 s on 4 vCPUs (AMD EPYC).", "r²SCAN single point, 4 runs (13 atoms): from 14 s (135 k-points, light settings) to 34 s (40 k-points, spin-polarised) on 4 vCPUs (Intel Xeon), summing to 1.9 min.", "r²SCAN relaxation, 2 runs (13 atoms, 135 k-points): 19 s (3 steps) and 67 s (8 steps) on 4 vCPUs (Intel Xeon 6975P-C).", "r²SCAN relaxation (13 atoms, 320 k-points, 2 steps): 3 s on one H100 GPU.", "r²SCAN single point with band energies (13 atoms, 192 k-points, bands at 214 k-points): 61 s on 4 vCPUs (Intel Xeon 6975P-C).", "r²SCAN single point with density of states (13 atoms, 81 k-points, 648-point k-mesh for the density of states): 18 s on 4 vCPUs (AMD EPYC 9R45).", "r²SCAN+SOC single point with density of states (13 atoms, 81 k-points, 648-point k-mesh for the density of states): 41 s on 16 vCPUs (AMD EPYC).", "Together these used 30 vCPU-minutes and 3 s of an H100."]}}